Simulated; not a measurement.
{"material": "amorphous Si₈₄Mg₁₆ oxynitride with 49% N", "nominal_atomic_percent": {"Mg": 6.46, "N": 29.23, "O": 30.42, "Si": 33.9}, "how_its_cells_were_made": "The learned potential PET-MAD-S 1.6 cooled 6 melts of about 100 atoms (starting temperature 3800 to 4400 K) at 84 to 97 K/ps, with its pressure corrected to DFT's, to 45% of their starting temperature, and then to 300 K in a few ps. VASP, in r²SCAN+rVV10 without spin, then relaxed each glass's atoms and volume at 0 K. Springs kept the hot anions from pairing. So fast a quench leaves more disorder than a real glass has, and the composition may really crystallise or unmix.", "cells": 6, "density": {"method": "The volume that VASP's r²SCAN+rVV10 gave after the learned potential's quench.", "known_error": "It was 4% from the measured density (root mean square) in 45 oxide glasses and dense films.", "g_per_cm3": 2.82}, "thermal_conductivity": {"method": "Calculated by the harmonic theory of Allen and Feldman, in r²SCAN+rVV10 without spin, by our plane-wave PAW DFT code. That relaxed each cell's atoms again at its volume, to 0.003 eV/Å, and found its force constants by perturbation theory, at 500 eV and Γ. They were interpolated to 4×4×4 wavevectors, with the long-ranged forces of the Born charges. A mode's diffusivity sums its couplings to the others by the heat flux, and we gave that sum's delta function a Gaussian's standard deviation of 1.5 to 1.7 meV, which is four spacings of the lower half of the modes. The modes have Bose–Einstein statistics, and the structure is frozen at every temperature. Anharmonicity, the long free paths of sound waves, any electrons' heat and a film's interfaces are left out.", "known_error": "It usually reads low, and it failed its check on films. For about 55 bulk oxide glasses at room temperature, it gave a median 0.8 of the measured value, and 0.65 to 1.1 for eight in ten. About a quarter of those were measured as diffusivities, which we multiplied by our own heat capacities. For 19 oxide and nitride films the median was 0.8 too, but that range was 0.5 to 1.6, and it predicted the changes between one laboratory's films no better than assuming none. In–Zn and In–Ga–Zn oxides read 0.45 to 0.75, and no oxide of Hf or Zr could be checked. Other temperatures are nearly unchecked, and the cold values can be much lower still, as Si₃N₄'s was at 100 K.", "numerical_tests": "In tests on three to fourteen oxide cells each, other k-points, a higher cutoff or HSE06 moved the value at 300 K by under 2%. Twice the atoms moved Al₂O₃'s by 2%, and SiO₂'s by −1 ± 8%. VASP's force constants, with our own sum, agreed within 3% in two cells.", "cautions": ["Some of these results are doubtful; see the notes after them."], "at_300_k_w_per_m_k": 1.17, "its_standard_error_over_the_cells": 0.03, "by_cell_at_300_k_w_per_m_k": {"1": 1.11, "2": 1.14, "3": 1.1, "4": 1.26, "5": 1.26, "6": 1.18}, "thermal_diffusivity_at_300_k_mm2_per_s": 0.57, "by_temperature_w_per_m_k": {"100 K": 0.476, "150 K": 0.734, "200 K": 0.926, "250 K": 1.07, "300 K": 1.17, "400 K": 1.32, "500 K": 1.41, "600 K": 1.46}, "notes_on_the_results": {"cautions": ["In cells 2, 5 and 6, halving or doubling the Gaussian changes the value at 100 K by 10 to 12%."]}}, "minimum_thermal_conductivity": {"method": "Cahill and Pohl's formula, for comparison, with the speeds of sound from Voigt's averages of VASP's r²SCAN+rVV10 elastic constants. For those a learned potential proposed how the ions follow a strain.", "known_error": "For about 75 oxides and nitrides, the value at 300 K was a median 1.0 times the measured one, and 0.7 to 1.6 for eight in ten. Such cells' Young's moduli average about a fifth under the measured ones, so the speeds are probably a tenth low.", "longitudinal_and_transverse_speeds_km_per_s": [8.08, 4.69], "at_300_k_w_per_m_k": 1.4, "at_high_temperature_w_per_m_k": 1.9}, "thermodynamics": {"method": "Our harmonic sums over the same r²SCAN+rVV10 modes of our DFT code, at constant volume.", "known_error": "They weren't checked against measurements. They leave out anharmonicity, expansion, the glass transition and the configurational entropy.", "heat_capacity_j_per_g_k": {"100 K": 0.213, "150 K": 0.371, "200 K": 0.511, "250 K": 0.631, "300 K": 0.731, "400 K": 0.88, "500 K": 0.979, "600 K": 1.04}, "vibrational_entropy_at_300_k_j_per_k_and_mole_of_atoms": 12.1, "zero_point_energy_mev_per_atom": 104.0}, "vibrations": {"method": "Our sums over the same harmonic r²SCAN+rVV10 modes and Allen–Feldman diffusivities of our DFT code, with the cells pooled. A participation ratio is 1 where all atoms share a mode's energy equally.", "known_error": "They weren't checked against measurements. In four cells of various glasses, VASP's wavenumbers agreed within about 5 cm⁻¹ (root mean square). So small a cell describes the lowest band poorly, and overstates a localised mode's participation ratio.", "columns": ["per cent of the modes", "their mean diffusivity in mm²/s", "per cent of the conductivity at 300 K", "their mean participation ratio at Γ", "per cent of the infrared intensity at Γ, by the Born charges of every cell"], "by_wavenumber_per_cm": {"0 to 100": [2.3, 1.415, 9.4, 0.24, 0.2], "100 to 200": [10.1, 0.796, 23.0, 0.42, 1.2], "200 to 300": [12.8, 0.677, 23.1, 0.44, 2.0], "300 to 400": [13.5, 0.585, 18.8, 0.48, 4.2], "400 to 500": [12.0, 0.463, 11.5, 0.47, 8.0], "500 to 600": [8.3, 0.379, 5.5, 0.41, 6.0], "600 to 700": [6.8, 0.329, 3.2, 0.35, 5.3], "700 to 800": [7.9, 0.234, 2.1, 0.29, 11.6], "800 to 900": [7.3, 0.193, 1.2, 0.22, 18.6], "900 to 1000": [7.5, 0.212, 1.1, 0.19, 21.4], "1000 to 1100": [6.2, 0.255, 0.8, 0.18, 13.3], "1100 to 1200": [4.1, 0.225, 0.3, 0.12, 6.4], "1200 to 1300": [1.1, 0.098, 0.0, 0.04, 1.9]}}, "dielectric_response": {"method": "Perturbation theory in r²SCAN+rVV10 by our DFT code, on a shifted 2×2×2 mesh, with the ions' part from the harmonic modes at Γ. One soft mode can dominate that part in a cell, so these are medians over every cell.", "known_error": "These weren't themselves checked against measurements. In 356 oxide cells both constants were a median 2% above those of a method in VASP, whose static constant erred by about 25% against measured oxides. That one was 1.6 to 1.8 times too high for five of nine films with much La or Zr, and only 0.4 to 0.6 of the four highest measured constants, those of Nb₂O₅, SrTa₂O₆, LaLuO₃ and a bismuth borate.", "electronic_dielectric_constant": 3.17, "static_dielectric_constant": 7.46, "mean_born_charges_e": {"Mg": 2.12, "N": -2.2, "O": -1.87, "Si": 3.16}}, "run_times": ["r²SCAN+rVV10 relaxation, perturbation theory with a field and Allen–Feldman sums in our DFT code, 6 runs (96 to 104 atoms): 331 to 405 s each on 16 vCPUs (AMD EPYC)."]}